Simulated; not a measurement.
{"series": "Loss of CNMe from M(CO)5(CNMe) as a neutral molecule, in the gas", "what_changes": "the central atom, M", "about": "These values are gathered from the members' own records, and the series may have further members that aren't given here. A pair of members is compared in the methods that have both. The methods disagree on it if two put it in opposite orders, each by more than any stated margin, and it's otherwise too close to tell if one is within that margin. Signs are counted likewise. A percentage is null where the mean size is within the margin. Agreement between methods doesn't show that they're right.", "quantities": [{"quantity": "the reaction's enthalpy at 298 K, in kJ/mol", "methods_and_checks": ["Single points, in Gaussian bases, on PBE0-D3(BJ) structures, with shared vibrational and spin–orbit terms. CCSD(T) is in a triple-zeta basis, with MP2's correction to quadruple zeta. A member may never have been made. The check that follows covers only the members that are marked as within it. On 25 measured binding enthalpies of neutral ligands (mostly CO on transition metals, and amines and ethers on group 13), ωB97M-V is off by a mean of 13 kJ/mol (12%), and misses the marks that were set beforehand."], "members": [{"member": "Cr(CO)5(CNMe)", "note": "It's within the check. The DFT code warned of Cr(CO)5(CNMe) in CCSD(T) (failed full ci check), so that method's value is less sure.", "ωB97M-V": 175.6, "PBE0-D3(BJ)": 198.2, "r²SCAN-D4": 199.0, "ωB97M(2)": 207.7, "CCSD(T)": 197.2}, {"member": "Mo(CO)5(CNMe)", "note": "It's within the check.", "ωB97M-V": 171.2, "PBE0-D3(BJ)": 186.9, "r²SCAN-D4": 184.3, "ωB97M(2)": 186.6, "CCSD(T)": 180.9}, {"member": "W(CO)5(CNMe)", "note": "It's within the check.", "ωB97M-V": 202.0, "PBE0-D3(BJ)": 217.4, "r²SCAN-D4": 214.8, "ωB97M(2)": 216.2, "CCSD(T)": 205.6}], "agreement": {"margin": 4.0, "all methods": {"on_each_member's_sign": {"agree": 3, "disagree": 0}, "on_each_pair's_order": {"agree": 3, "disagree": 0}}, "PBE0-D3(BJ) against ωB97M-V": {"on_each_member's_sign": {"agree": 3, "disagree": 0}, "on_each_pair's_order": {"agree": 3, "disagree": 0}, "mean_difference": 17.9, "mean_absolute_difference_as_percent_of_the_mean_size": 9.8, "mean_absolute_difference_in_changes_between_members_as_percent_of_their_mean_size": 23.4}, "r²SCAN-D4 against ωB97M-V": {"on_each_member's_sign": {"agree": 3, "disagree": 0}, "on_each_pair's_order": {"agree": 3, "disagree": 0}, "mean_difference": 16.4, "mean_absolute_difference_as_percent_of_the_mean_size": 9.0, "mean_absolute_difference_in_changes_between_members_as_percent_of_their_mean_size": 34.4}, "ωB97M(2) against ωB97M-V": {"on_each_member's_sign": {"agree": 3, "disagree": 0}, "on_each_pair's_order": {"agree": 3, "disagree": 0}, "mean_difference": 20.6, "mean_absolute_difference_as_percent_of_the_mean_size": 11.2, "mean_absolute_difference_in_changes_between_members_as_percent_of_their_mean_size": 58.1}, "CCSD(T) against ωB97M-V": {"on_each_member's_sign": {"agree": 3, "disagree": 0}, "on_each_pair's_order": {"agree": 3, "disagree": 0}, "mean_difference": 11.6, "mean_absolute_difference_as_percent_of_the_mean_size": 6.4, "mean_absolute_difference_in_changes_between_members_as_percent_of_their_mean_size": 58.4}}}, {"quantity": "the length of the bond that breaks, in Å", "methods_and_checks": ["Relaxed in PBE0-D3(BJ), in the DFT code. On 33 measured gas-phase bond lengths, PBE0-D3(BJ) is off by a mean of 0.009 Å (0.5%), and passes the marks that were set beforehand."], "members": [{"member": "Cr(CO)5(CNMe)", "PBE0-D3(BJ)": 1.949}, {"member": "Mo(CO)5(CNMe)", "PBE0-D3(BJ)": 2.111}, {"member": "W(CO)5(CNMe)", "PBE0-D3(BJ)": 2.102}]}]}